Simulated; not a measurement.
{"formula": "Ti5Si4", "space_group": "Pnma", "property": "a calculation that gave no result", "of": {"calculation": "a search for hops in a learned potential", "settings": {"ion": "Ti", "by": "interstitial"}}, "method": {"name": "a search for hops in a learned potential, for the crystal as relaxed in r²SCAN", "program": "UPET 0.3.1, and the DFT code"}, "structure": {"cell": {"a": 6.488, "b": 12.638, "c": 6.62}, "sites": [["Ti", "4c", 0.1643, 0.25, 0.0039], ["Ti", "8d", 0.0019, 0.0958, 0.6768], ["Ti", "8d", 0.1594, 0.6261, 0.8271], ["Si", "4c", 0.0397, 0.25, 0.3926], ["Si", "4c", 0.2997, 0.25, 0.6426], ["Si", "8d", 0.1743, 0.0381, 0.0339]], "relaxed_in": "r²SCAN", "starting_structure": "a calculated one from the Materials Cloud three-dimensional crystals database, as copied in the data set Massive Atomic Diversity"}, "ground_state": {"method": "r²SCAN", "program": "dft", "energy_above_hull_meV_per_atom": 0, "magnetic_order": "none"}, "notes_on_the_results": {"notes": ["No barrier is given for interstitial Ti, since the search in the learned potential failed to reach the saddle of a hop that may decide the barrier, and a second search, in PET-OMat, gave no sound path either. So DFT had no sound path to calculate. The search ran in the learned potential PET-MAD, in a supercell of 72 atoms that repeats every 9.3 Å, with the crystal's lattice held. The interstitial and its saddles were then relaxed again in a cell of 288 atoms (18.1 Å), whose energies are given. The interstitial can rest in several forms. Form A is at (0.01, 0.04, 0.48), with 2 Ti at 2.10 to 2.39 Å and 3 Si at 2.42 to 2.67 Å. Form B, which is 0.08 eV higher, is at (0.14, 0.56, 0.23), with 1 Ti at 1.95 Å and 4 Si at 2.34 to 2.69 Å. Energies are counted from the interstitial's lowest form. The interstitial's lowest hops are one from form A to form A, of 1.02 Å, with its saddle at 0.05 eV; one from form A to form B, in which 2 atoms move together, by 1.47 and 1.18 Å, at 0.19 eV; one from form B to form B, in which 2 atoms move together, by 2.36 and 1.18 Å, at 0.83 eV; one from form A to form B, in which 2 atoms move together, by 3.14 and 2.61 Å, at 1.37 eV; one from form A to form A, in which 2 atoms move together, by 3.23 and 2.61 Å, at 1.37 eV. Of 80 candidate hops, 35 were followed to a saddle, and 26 of those proved to be several hops in a row. As the potential relaxes them, without DFT, the hops that it followed to a saddle cross the crystal in the ac plane at 0.83 eV, which is at best an upper limit. That figure doesn't count as a value. Halfway along, and roughly relaxed by the potential in the smaller cell, one hop whose saddle wasn't reached lies at 0.39 eV. The search broke down there, so that is no result. Its band had its highest image at 33.74 eV when given up, which is no result either. The search was then repeated with PET-OMat as the potential. As the potential relaxes them, without DFT, the hops that it followed to a saddle cross the crystal in the ac plane at 0.88 eV, which is at best an upper limit. That figure doesn't count as a value. Halfway along, and roughly relaxed by the potential in the smaller cell, one hop whose saddle wasn't reached lies at 0.04 eV. The search broke down there, so that is no result. Its band had its highest image at 60.15 eV when given up, which is no result either. Every barrier, place, length and energy here, but the perfect crystal's, comes from structures that the learned potential relaxed and DFT didn't. Fixed settings of the search for hops, unless a run says otherwise: BFGS relaxes the defect's forms to 0.015 eV/Å or for 150 steps, whichever comes first. A band starts with 5 to 9 images between its ends, and has springs of 1 eV/Å² and the improved tangent. FIRE moves it to 0.3 eV/Å or for 25 steps, and then, with its top image climbing and looser limits for the others, to 0.04 eV/Å or for 80 steps. A band that passes a resting place is split there. A top image that hasn't settled is then moved on its own, by BFGS. A hop is given up if its ends relax to other places, if over 0.12 eV/Å is left on its top image, or if an atom jumps over 2.2 Å between images. In a larger cell BFGS relaxes each form and saddle to 0.01 eV/Å or for 110 steps, with a saddle kept from moving along its band. Any band still running 120 minutes into the search is stopped, and so is any relaxation at 180 minutes. Within one search, any second potential only recalculates the energies, with no atom moved, and its figures aren't given here."]}, "run_times": {"this_calculation": ["The learned potential PET-MAD, relaxations and nudged elastic bands for an interstitial's hops (73 atoms, at least 35 paths, minima and saddles relaxed again with 289 atoms): 2.0 h on 16 vCPUs (Intel Xeon).", "The learned potential PET-OMat, relaxations and nudged elastic bands for an interstitial's hops (73 atoms, at least 34 paths, minima and saddles relaxed again with 289 atoms): 2.0 h on 16 vCPUs (AMD EPYC).", "Together these used 65 vCPU-hours."]}}